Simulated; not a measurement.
{"material": "Pd₂Al₃", "family": "compounds of solder joints and wire bonds", "design": {"compound": "Pd2Al3", "pad": "Pd", "solder": "Al"}, "formula": "Pd2Al3", "started_from": "a structure of the plain compound from a list of calculated crystals, which a learned potential may have relaxed", "space_group_of_that_start": "P-3m1", "method": "r²SCAN, at 0 K, with the cell and atoms relaxed and without spin–orbit coupling", "check_against_measurements": {"summary": "For plain compounds the change of volume passed its check against diffraction, where differences between two missed by 1.6 percentage points (root mean square, 106 crystals), or 2.1 for those of Fe and Co (19). Differences in the heat missed calorimetry's by 11 kJ for each mole of atoms on 44 crystals, and by 9 on 8 of Fe and Co. Young's modulus was compared with measurements on 15, one of them calculated in another structure, while Fe₃Al, tried later, gave no value. The energy above rivals is unchecked.", "properties": {"change of volume": {"bar": "met", "least_change_taken_as_resolved": "2.2 percentage points"}, "heat of reaction": {"bar": "missed, with an error in a change of 11 kJ for each mole of atoms, against a bar of 8 and 27 for predicting no change", "least_change_taken_as_resolved": "11.1 kJ/mol of atoms"}, "Young's modulus": {"bar": "missed, with an error in a ratio of a factor of 1.33, against a bar of 1.22 and 1.58 for predicting no change", "least_change_taken_as_resolved": "34%"}}}, "warnings": "The compound is in the lowest of the ordered structures that were tried, which isn't always the one that is known, and it may form only when hot or under pressure. Most measured compounds of Cu, Ni, Fe and Co give out more heat than is calculated, so a positive heat needn't mean that one doesn't form. The rivals are the elements and a list of binary compounds, calculated in the same way, with no solid solutions or ternary compounds. Phonons aren't tested.", "volume_change_on_forming_from_the_solid_elements_percent": 2.44, "heat_of_formation_kJ_per_mole_of_atoms": -78.14, "energy_above_its_rivals_kJ_per_mole_of_atoms": -4.12, "rivals_lowest_mixture_by_shares_of_the_atoms": {"Pd8Al21": 0.446, "PdAl": 0.554}, "largest_move_of_an_atom_on_relaxing_angstrom": 0.0, "largest_strain_of_the_cells_shape_percent": 0.1, "passes_the_test_of_stability": true, "test_of_stability": "On relaxing, no atom moves by over 0.6 Å and the cell's shape strains by at most 12%. The crystal also lies at most 5 kJ for each mole of atoms above its rivals, or, if the compound without additives already lies above its own rivals, at most 5 kJ more than that.", "volume_cubic_angstrom_per_atom": 15.895, "density_g_per_cm3": 6.138, "structure_before_relaxing": {"cell_angstrom": [[4.2468, 0.0, 0.0], [-2.1234, 3.6778, 0.0], [0.0, 0.0, 5.2056]], "symbols": ["Al", "Al", "Al", "Pd", "Pd"], "fractional_positions": [[0.0, 0.0, 0.0], [0.33333, 0.66667, 0.64593], [0.66667, 0.33333, 0.35407], [0.33333, 0.66667, 0.15777], [0.66667, 0.33333, 0.84223]]}, "structure_after_relaxing": {"cell_angstrom": [[4.2177, 0.0, 0.0], [-2.1089, 3.6527, 0.0], [0.0, 0.0, 5.1588]], "symbols": ["Al", "Al", "Al", "Pd", "Pd"], "fractional_positions": [[0.0, 0.0, 0.0], [0.33333, 0.66667, 0.64584], [0.66667, 0.33333, 0.35416], [0.33333, 0.66667, 0.15698], [0.66667, 0.33333, 0.84302]]}, "hill_moduli_GPa": {"young": 188.8, "bulk": 141.4, "shear": 73.9}, "elastic_constants_in_the_relaxed_structures_axes_GPa": [[232.1, 93.7, 86.0, -7.1, -0.0, 0.0], [93.7, 232.1, 86.0, 7.1, -0.0, 0.0], [86.0, 86.0, 279.4, -0.0, -0.0, 0.0], [-7.1, 7.1, -0.0, 72.3, -0.0, 0.0], [-0.0, -0.0, -0.0, -0.0, 72.3, -7.1], [0.0, 0.0, 0.0, 0.0, -7.1, 69.2]], "elasticity": "Voigt order xx, yy, zz, yz, xz, xy, with engineering shears, from stresses under strains of about 1% with the atoms relaxed. The moduli are Hill's means for random grains.", "run_times": ["r²SCAN relaxation of the cell, 2 runs (5 atoms): 24 to 28 s each on 4 vCPUs (Intel Xeon).", "r²SCAN relaxation in a strained cell, 4 runs (5 atoms): 51 to 110 s each on 16 vCPUs (AMD EPYC, Intel Xeon).", "r²SCAN relaxation in a strained cell, 2 runs (5 atoms): 82 to 86 s each on 4 vCPUs (Intel Xeon).", "r²SCAN bands in the DFT code (5 atoms): 10 s on 16 vCPUs (Intel Xeon)."]}